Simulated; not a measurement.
{"formula": "LiNpSbS4", "space_group": "Imma", "property": "magnetic ground state among collinear orders", "method": {"name": "r²SCAN+rVV10", "program": "dft", "known_error": "On compounds of Ce, Yb and the actinides in our tests, it told rightly whether a magnet has a net moment or is an antiferromagnet in 29 of 41, and gave moments to 30 of 43 that have no magnetic order."}, "notes": ["The moments are spins alone, and a site's is that within a sphere whose radius is about 0.4 of its atom's shortest bond.", "A label such as S1 counts that element's sites, in the structure's order.", "The values with spin–orbit coupling rest on a further run, with no atom moved and the spins started along c. All the others leave it out. A small change in an actinide's spin doesn't show that the coupling matters little.", "A partly filled 5f shell has several states in r²SCAN, and a calculation can end in one that is up to 0.1 eV per atom above the lowest, with another gap and another ranking of the magnetic orders.", "The moments on neptunium are the spins alone, without the orbital moment, which opposes the spin and is usually as large or larger. The real moments on neptunium, and their order, may be quite different, or they may vanish.", "The fillings of the 5f orbitals in these states weren't compared, so some of the difference between them may not be a coupling of the spins.", "r²SCAN puts the filled 5f levels of neptunium too high and the empty ones too low, so the real gap may be much wider than r²SCAN's."], "caution": "Some of these results are doubtful; see the notes after them.", "values": {"magnetic_order": "antiferromagnetic", "kind_of_order_is_decided_in_this_method": true, "net_moment_μB_per_formula_unit": 0.0, "site_moments_μB": {"Np": [2.94, -2.94], "S1": [0.04, -0.04], "S2": [0.05, -0.05]}, "with_spin_orbit": {"sizes_of_spin_moments_μB": {"Np": 2.79}}, "without_it_on_the_same_k_points": {"sizes_of_spin_moments_μB": {"Np": 2.94}}, "list_of_orders": [{"order": "the ground state's order (spins opposed in none of the Np–Np pairs at 4.00 Å and half at 6.81 Å)", "energy_meV_per_magnetic_atom": -128}, {"order": "spins opposed in half of the Np–Np pairs at 4.00 Å and half at 6.81 Å", "energy_meV_per_magnetic_atom": -125}, {"order": "spins opposed in none of the Np–Np pairs at 4.00 Å and all at 6.81 Å", "energy_meV_per_magnetic_atom": -2.3}, {"order": "parallel spins", "energy_meV_per_magnetic_atom": 0}, {"order": "spins opposed in all of the Np–Np pairs at 4.00 Å and half at 6.81 Å", "energy_meV_per_magnetic_atom": 10.5}]}, "structure": {"cell": {"a": 7.751, "b": 7.979, "c": 11.247}, "sites": [["Li", "4e", 0, 0.25, 0.6272], ["Np", "4a", 0, 0, 0], ["Sb", "4c", 0.25, 0.25, 0.25], ["S", "8h", 0, 0.0076, 0.2373], ["S", "8i", 0.2372, 0.25, 0.007]], "relaxed_in": "r²SCAN+rVV10", "starting_structure": "a calculated one from the Alexandria database"}, "ground_state": {"method": "r²SCAN+rVV10", "program": "dft", "energy_above_hull_meV_per_atom": 44}, "notes_on_the_results": {"notes": ["By their coarse meshes of k-points, the list's energies can be several meV off.", "Spins are parallel out to 3.99 Å, and opposed in half of the Np–Np pairs at 6.83 Å and in all at 7.75 Å. The spins form alternating (101) layers, 6.4 Å apart.", "This is the lowest state found from eight collinear starts. The list's distances and energies, per Np, are from rougher runs with fewer k-points, on the structure relaxed from parallel spins. With the two compared states relaxed and with the full k-points, this state lies 129 meV per Np below parallel spins. The list leaves out further states, from +10.6 up."]}}